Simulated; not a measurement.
{"formula": "Hf4Ta2Ga3C3", "space_group": "C2/c", "property": "relaxed structure and formation energy", "method": {"name": "r²SCAN", "program": "dft", "known_error": "On alloys and other crystals with few anions or none in our tests, it missed measured formation enthalpies by 0.05 eV per atom and volumes by 1.5% on average. Its competing phases and elements may have used any of our builds. Put on one zero, their energies agreed within 0.13 meV per atom in nine of ten, but about one magnetic run in fifty ended in another state."}, "notes": ["A learned potential took the relaxation's first steps, and DFT finished it. No distortion of lower symmetry was looked for, except any that an order of spins or orbitals brings, so the crystal may be unstable against one.", "The values with spin–orbit coupling rest on a further run, with no atom moved. All the others leave it out.", "The hull is built from a list of measured and predicted phases of these elements, in the same method. Most of those were relaxed by a learned potential and then loosely by DFT, which in a few left the potential's cell as it was.", "In our tests the cohesive energies of 22 transition metals missed by 0.4 eV per atom on average, and a compound carries its elements' errors in proportion.", "The states at the Fermi level are averaged over about 0.1 eV.", "A label such as Hf1 counts that element's sites, in the structure's order.", "Our list of phases has no other structure of this formula, so none was compared."], "values": {"formation_energy_eV_per_atom": -0.793, "energy_above_hull_meV_per_atom": 0, "cohesive_energy_eV_per_atom": 6.85, "band_gap_eV": 0.0, "states_at_fermi_level_per_eV_per_atom": 0.29, "unenhanced_sommerfeld_coefficient_mJ_per_K2_per_mol_of_atoms": 0.68, "density_g_per_cm3": 11.88, "volume_Å3_per_atom": 15.38, "magnetic_order": "none", "formation_energy_with_spin_orbit_eV_per_atom": -0.796, "band_gap_with_spin_orbit_eV": 0.0, "states_at_fermi_level_with_spin_orbit_per_eV_per_atom": 0.29, "dimensions_of_bonding": 3, "is_polar": false, "nearest_neighbours_Å": {"Ta–C": 2.16, "Hf–C": 2.26, "Ta–Ga": 2.82}, "neighbours": {"Hf1 and Hf2": "3 C at 2.26 to 2.27 Å, 3 Ga at 2.89 to 2.90 Å, 4 Ta at 3.07 to 3.26 Å and 5 Hf at 3.17 to 3.26 Å", "Ta": "3 C (1 at 2.16 and 2 at 2.18 Å), 3 Ga (1 at 2.82, 1 at 2.83 and 1 at 2.84 Å), 1 Ta at 2.97 Å and 8 Hf at 3.07 to 3.26 Å", "Ga1 and Ga2": "2 Ta at 2.82 to 2.84 Å, 2 Ga at 2.89 Å and 4 Hf at 2.89 to 2.90 Å", "C1": "2 Ta at 2.16 Å and 4 Hf at 2.27 Å [CTa₂Hf₄ octahedron]", "C2": "2 Ta at 2.18 Å and 4 Hf (2 at 2.26 and 2 at 2.27 Å) [CTa₂Hf₄ octahedron, angles 86 to 94°]"}, "lowest_mixture_of_other_formulas": [{"formula": "Hf3GaC2", "space_group": "P6_3/mmc", "share_of_atoms": 0.488, "formation_energy_eV_per_atom": -0.954, "structure_is_from": "Alexandria"}, {"formula": "Hf2Ta4Ga3C3", "space_group": "C2/c", "share_of_atoms": 0.326, "formation_energy_eV_per_atom": -0.703, "structure_is_from": "OQMD"}, {"formula": "Ta10Ga6C", "space_group": "P-31m", "share_of_atoms": 0.099, "formation_energy_eV_per_atom": -0.43, "structure_is_by_analogy": true}, {"formula": "Hf2Ga3", "space_group": "Fdd2", "share_of_atoms": 0.087, "formation_energy_eV_per_atom": -0.561, "structure_is_from": "the Materials Project"}], "energy_above_that_mixture_meV_per_atom": -7}, "structure": {"cell": {"a": 9.658, "b": 5.579, "c": 14.081, "beta": 103.24}, "sites": [["Hf", "8f", 0.115, 0.0794, 0.0944], ["Hf", "8f", 0.2165, 0.0853, 0.4056], ["Ta", "8f", 0.0575, 0.4149, 0.9169], ["Ga", "4e", 0, 0.8819, 0.25], ["Ga", "8f", 0.1493, 0.4338, 0.2488], ["C", "4c", 0.25, 0.25, 0], ["C", "8f", 0.0824, 0.2525, 0.5]], "relaxed_in": "r²SCAN", "before_relaxation": {"source": "a calculated one from the Open Quantum Materials Database", "space_group": "C2/c", "cell": {"a": 9.679, "b": 5.593, "c": 14.213, "beta": 103.17}, "sites": [["Hf", "8f", 0.1148, 0.0797, 0.0934], ["Hf", "8f", 0.217, 0.0851, 0.4065], ["Ta", "8f", 0.0573, 0.4151, 0.9167], ["Ga", "4e", 0, 0.8861, 0.25], ["Ga", "8f", 0.1513, 0.43, 0.2488], ["C", "4c", 0.25, 0.25, 0], ["C", "8f", 0.0823, 0.2526, 0.5]]}}, "notes_on_the_results": {"notes": ["Through its 3 C, each Hf shares edges with 2 Hf and 1 Ta, and corners with 5 Hf (Hf–C–Hf 90 to 180°) and 4 Ta. Through its 3 C, Ta shares edges with 2 Hf and 1 Ta, and corners with 8 Hf and 1 Ta (Ta–C–Ta 180°). That count leaves out Ga.", "The formation energy is relative to hcp Hf, bcc Ta, α-Ga and graphite.", "The relaxed crystal is itself among the listed phases, one from OQMD.", "No lower state came from starting with parallel spins."]}, "run_times": {"relaxation_and_ground_state": ["The learned potential PET-MAD, first guess at the structure, which DFT may not use (24 atoms): 11 s on 4 vCPUs (AMD EPYC).", "r²SCAN single point, 5 runs (24 atoms): from 8 s (30 k-points, spin-polarised) to 28 s (90 k-points, light settings) on 16 vCPUs, summing to 84 s.", "r²SCAN relaxation, 2 runs (24 atoms): 17 s (120 k-points, 5 steps) and 26 s (243 k-points, 4 steps) on 16 vCPUs (AMD EPYC).", "r²SCAN single point with band energies (24 atoms, 144 k-points, bands at 164 k-points): 76 s on 16 vCPUs (Intel Xeon).", "r²SCAN single point with density of states (24 atoms, 54 k-points, 432-point k-mesh for the density of states): 15 s on 16 vCPUs (AMD EPYC).", "r²SCAN+SOC single point with density of states (24 atoms, 54 k-points, 432-point k-mesh for the density of states): 68 s on 16 vCPUs (AMD EPYC).", "Together these used 77 vCPU-minutes."]}}